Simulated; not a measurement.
{"formula": "MgCd3Te4", "space_group": "Amm2", "property": "band gap", "method": {"name": "HSE06, without phonons or spin–orbit coupling, but for the values that name the coupling", "program": "dft", "known_error": "In our tests on 150 semiconductors to which it gave 1 to 4 eV, HSE06 missed the measured gap by 0.3 eV on average, and was up to about 1 eV too narrow in ionic ones."}, "notes": ["The change that spin–orbit coupling makes to the gap is from HSE06 made self-consistent with it.", "In our tests on 16 gaps under 4 eV, HSE06 with the coupling was 0.2 eV narrower than measured on average, and it can be 1 eV narrower in an ionic crystal."], "values": {"band_gap_eV": 1.92, "gap_type": "direct", "valence_top_at": "Γ", "conduction_bottom_at": "Γ", "least_direct_gap_eV": 1.92, "band_gap_with_spin_orbit_eV": 1.63, "least_direct_gap_with_spin_orbit_eV": 1.63}, "structure": {"cell": {"a": 4.599, "b": 9.188, "c": 12.984}, "sites": [["Mg", "2a", 0, 0, 0], ["Cd", "2a", 0, 0, 0.4982], ["Cd", "4e", 0.5, 0.2489, 0.2491], ["Te", "2b", 0.5, 0, 0.1213], ["Te", "2b", 0.5, 0, 0.6239], ["Te", "4d", 0, 0.247, 0.8753]], "relaxed_in": "r²SCAN+rVV10", "starting_structure": "a calculated one, made by putting other elements into a structure from the Materials Project or the Crystallography Open Database and relaxing it with the learned potential PET-OMat"}, "ground_state": {"method": "r²SCAN+rVV10", "program": "dft", "energy_above_hull_meV_per_atom": 2, "band_gap_eV": 1.54, "band_gap_with_spin_orbit_eV": 1.28, "magnetic_order": "none"}, "run_times": {"this_property": ["HSE06 single point with band energies (8 atoms, 45 k-points, bands at 1 k-point): 38 s on 16 vCPUs (AMD EPYC).", "HSE06 single point (8 atoms, 16 k-points): 14 s on 16 vCPUs (AMD EPYC).", "HSE06+SOC single point (8 atoms, 16 k-points): 1.7 min on 16 vCPUs (AMD EPYC).", "Together these used 41 vCPU-minutes."]}}